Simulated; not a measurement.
{"formula": "SrAu6Sn2", "space_group": "P4/mmm", "property": "Mössbauer parameters", "of": {"nucleus": "119Sn"}, "method": {"name": "r²SCAN", "program": "dft", "known_error": "In our tests its isomer shifts missed 27 measured ones by 0.12 mm/s on average, and its splittings were typically a quarter off, and too large for tin(II)."}, "notes": ["The parameters are for atoms at rest. Velocities are for the γ ray of 23.87 keV. The splitting has the sign of eQVzz, for the excited level's tabulated quadrupole moment Q of −132 mb (Stone, IAEA, INDC(NDS)-0833, 2021).", "The isomer shift is against CaSnO₃ or SnO₂, from the density at the nucleus by a straight line that is fitted to the measured shifts of 27 sites. How well it ranks similar crystals hasn't been tested.", "Spin–orbit coupling is left out, which can move the gradients at and beside Au and Sn. In our tests it moved some heavy elements' by next to nothing, and Bi's in Bi₂Se₃ by over half."], "values": {"sites": {"Sn": {"isomer_shift_mm_per_s": 1.75, "quadrupole_splitting_mm_per_s": -0.53, "Vzz_1e21_V_per_m2": 6.43, "asymmetry": 0, "Vzz_axis": "along c (along its bonds to Au and Sn)"}}}, "structure": {"cell": {"a": 4.796, "c": 8.635}, "sites": [["Sr", "1a", 0, 0, 0], ["Au", "1b", 0, 0, 0.5], ["Au", "1d", 0.5, 0.5, 0.5], ["Au", "4i", 0, 0.5, 0.3127], ["Sn", "2h", 0.5, 0.5, 0.1639]], "relaxed_in": "r²SCAN", "starting_structure": "a guess, made by putting other elements into a known structure and scaling its cell"}, "ground_state": {"method": "r²SCAN", "program": "dft", "energy_above_hull_meV_per_atom": 83, "magnetic_order": "none"}, "notes_on_the_results": {"notes": ["By Löwdin's projections, Sn's valence shell holds 1.41 s and 3.07 p electrons, of which the p orbital along the axis of Vzz holds 0.92 electrons, and the two across it 1.08 each on average. These counts move charge from anions to cations, so they compare only between sites with like neighbours, and to about 0.03 electron. In our tests an imbalance of under 0.2 electron followed the gradient poorly. In a few test crystals an s electron was worth about +3.6 mm/s of shift, and a p electron −0.4."]}, "run_times": {"this_property": ["r²SCAN single point with electric field gradients (9 atoms, 1,944 k-points): 25 s on 16 vCPUs (AMD EPYC).", "r²SCAN single point with electric field gradients (9 atoms, 968 k-points): 23 s on 4 vCPUs (AMD EPYC).", "r²SCAN single point (9 atoms, 432 k-points): 22 s on 4 vCPUs (AMD EPYC).", "Together these used 9.7 vCPU-minutes."]}}